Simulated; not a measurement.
{"material": "amorphous As₃₉Ge₃₀Se₃₁", "nominal_atomic_percent": {"As": 39.0, "Ge": 30.0, "Se": 31.0}, "how_its_cells_were_made": "A learned potential (a NEP) cooled 6 melts of about 100 atoms (starting temperature 1200 K) at 0.7 K/ps, under 0.3 GPa, and another, PET-MAD, annealed them. VASP, in r²SCAN+rVV10 without spin, then relaxed each glass's atoms and volume at 0 K. The melts were cooled under a load, which was chosen to bring six trial glasses near their measured densities. So fast a quench leaves more disorder than a real glass has, and the composition may really crystallise or unmix.", "cell": "Number 6 of 6. One cell's values scatter about the glass's.", "atoms_in_the_cell": {"As": 40, "Ge": 31, "Se": 32}, "structure": {"method": "A learned potential's quench, last relaxed in r²SCAN+rVV10 by our DFT code.", "cubic_cell_side_angstrom": 14.031, "positions_angstrom": {"As": [[2.6, 10.46, 4.14], [10.91, 5.4, 2.12], [9.07, 8.49, 9.76], [10.88, 8.67, 2.13], [7.83, 0.14, 6.93], [10.41, 4.86, 9.12], [5.08, 2.89, 11.62], [1.37, 13.66, 1.09], [7.26, 9.14, 0.54], [8.09, 13.4, 4.55], [8.98, 11.45, 11.62], [8.14, 6.49, 5.88], [9.19, 5.18, 0.22], [2.9, 13.59, 10.9], [7.79, 3.36, 1.34], [2.42, 11.56, 0.27], [1.94, 6.17, 1.26], [13.34, 12.72, 2.03], [7.48, 12.82, 13.11], [14.0, 0.05, 13.09], [1.55, 1.39, 11.74], [2.81, 6.94, 3.42], [9.57, 12.84, 8.13], [9.52, 1.85, 6.31], [9.18, 1.46, 0.45], [9.43, 3.71, 3.15], [2.0, 8.48, 7.01], [8.5, 7.93, 2.29], [10.61, 10.38, 0.35], [11.35, 8.93, 10.7], [13.97, 4.56, 6.23], [0.19, 11.71, 12.21], [11.06, 7.26, 12.59], [9.85, 12.17, 1.94], [0.93, 3.67, 4.1], [10.33, 3.24, 13.15], [10.39, 0.22, 4.66], [5.5, 8.92, 4.86], [4.99, 0.72, 10.33], [5.25, 7.17, 3.13]], "Ge": [[3.6, 7.37, 13.76], [8.33, 3.79, 9.87], [0.36, 10.89, 3.22], [4.93, 8.79, 1.32], [5.87, 7.16, 6.54], [10.16, 0.61, 9.79], [7.74, 3.25, 5.07], [1.37, 1.65, 5.39], [3.78, 9.54, 8.45], [13.03, 10.99, 0.27], [3.51, 4.28, 0.89], [10.67, 10.59, 3.72], [12.24, 1.7, 7.38], [2.64, 12.23, 5.84], [9.55, 6.37, 10.9], [9.56, 6.87, 7.88], [12.11, 3.78, 0.68], [3.95, 12.88, 12.98], [3.11, 4.72, 4.37], [7.57, 11.48, 1.2], [10.48, 1.57, 2.57], [13.23, 6.27, 12.08], [3.34, 2.32, 13.25], [0.16, 12.43, 6.5], [7.93, 8.62, 4.61], [4.1, 5.36, 6.55], [4.68, 3.68, 8.27], [3.95, 10.93, 2.09], [2.59, 7.51, 11.36], [12.74, 7.78, 8.98], [12.56, 11.6, 10.22]], "Se": [[5.25, 5.57, 13.94], [13.97, 4.31, 13.25], [13.79, 13.29, 8.66], [3.24, 9.85, 10.74], [0.08, 9.2, 1.57], [8.17, 1.56, 10.67], [11.94, 2.1, 9.92], [6.99, 1.33, 3.67], [5.7, 11.36, 12.36], [13.6, 5.69, 9.79], [11.64, 7.55, 6.91], [11.71, 3.8, 6.04], [4.26, 11.76, 7.55], [0.86, 2.68, 7.55], [7.02, 4.02, 7.93], [12.88, 10.59, 5.14], [13.61, 0.18, 4.97], [2.33, 6.29, 7.91], [0.41, 9.4, 8.6], [4.39, 3.33, 2.93], [4.74, 0.66, 0.29], [10.82, 13.08, 11.6], [0.43, 8.25, 12.42], [7.79, 12.14, 9.6], [4.25, 1.35, 8.15], [5.75, 8.2, 8.68], [5.82, 12.29, 2.65], [3.34, 0.35, 5.0], [3.88, 4.52, 10.32], [12.78, 1.96, 2.04], [9.27, 10.33, 5.62], [7.58, 5.21, 11.64]]}}, "density": {"method": "The volume that VASP's r²SCAN+rVV10 gave after the learned potential's quench.", "known_error": "It was about 4% under the measured density in 32 chalcogenide glasses and films.", "g_per_cm3": 4.67}, "thermal_conductivity": {"method": "Calculated by the harmonic theory of Allen and Feldman, in r²SCAN+rVV10 without spin, by our plane-wave PAW DFT code. That relaxed the cell's atoms again at its volume, to 0.003 eV/Å, and found its force constants by perturbation theory, at 300 eV and Γ. They were interpolated to 4×4×4 wavevectors, with the long-ranged forces of the Born charges. A mode's diffusivity sums its couplings to the others by the heat flux, and we gave that sum's delta function a Gaussian's standard deviation of 0.45 meV, which is four spacings of the lower half of the modes. The modes have Bose–Einstein statistics, and the structure is frozen at every temperature. Anharmonicity, the long free paths of sound waves, any electrons' heat and a film's interfaces are left out.", "known_error": "It usually reads low, and it failed its check on changes. For about 35 chalcogenide glasses and films at room temperature, it gave a median of about 0.75 of the measured value, and 0.6 to 1.15 for eight in ten. Most bulk selenides read about 0.7, as did Ge₂Sb₂Te₅, the best-measured film, while one laboratory's films and two Te-rich glasses mostly read high. It followed the changes among bulk Ge–Ga–Se glasses, but among like tellurides it did worse than assuming none. Other temperatures are unchecked, and many such glasses soften or crystallise below 600 K.", "at_300_k_w_per_m_k": 0.183, "along_x_y_and_z_at_300_k_w_per_m_k": [0.196, 0.162, 0.192], "by_temperature_w_per_m_k": {"100 K": 0.162, "150 K": 0.174, "200 K": 0.179, "250 K": 0.182, "300 K": 0.183, "400 K": 0.185, "500 K": 0.186, "600 K": 0.186}}, "dielectric_response": {"method": "Perturbation theory in r²SCAN+rVV10 by our DFT code, on one shifted k-point, with the ions' part from the harmonic modes at Γ. One soft mode can dominate that part in a cell.", "known_error": "These weren't checked against measurements, and defect levels in a quenched cell's gap can inflate them. In 99 chalcogenide cells the electronic constant was a median 6% above that of a method in VASP, and the static one 9%. In this cell, the program warned that the k-points may be too few for this response.", "electronic_dielectric_constant": 11.8, "static_dielectric_constant": 15.6, "mean_born_charges_e": {"As": -0.12, "Ge": 1.86, "Se": -1.65}}, "run_times": ["r²SCAN+rVV10 relaxation, perturbation theory with a field and Allen–Feldman sums in our DFT code (103 atoms): 1,207 s on 16 vCPUs (AMD EPYC)."]}